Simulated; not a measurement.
{"formula": "BiScO3", "space_group": "C2/c", "property": "Seebeck coefficient against doping and temperature", "of": {"carriers": "electrons"}, "method": {"name": "Boltzmann equation at a constant relaxation time, on HSE06's bands with spin–orbit coupling, as our own script fitted them to its levels and r²SCAN's", "program": "The DFT code and BoltzTraP2 26.3.1", "known_error": "In our only tests with gaps over 1 eV in r²SCAN, on three oxides and TiCoSb, whose gaps reach 2.2 eV, it fell short of all 14 measured coefficients, typically by a third. Our checks add no k-points between the lines that a note describes, so a value can occasionally be off by several times what they show, above all where many bands cross near an edge, as in a supercell."}, "notes": ["Each mass is that of one parabolic band with as many electrons and the same conductivity or Seebeck coefficient.", "The values without an axis are for grains of all orientations side by side. In so low a symmetry the axes are the conductivity's principal ones, which are found anew at each doping and temperature.", "While one sign of carrier conducts, the coefficient depends on how the relaxation time changes with energy, and not on its length. The second set of values has scattering in proportion to the density of states, which in doped crystals missed measurements by more, nearly always falling short, and sometimes had the wrong sign.", "Doping only moves the Fermi level in the static crystal's bands, which is crude at 10²¹ per cm³. Phonon drag and polarons are left out, and whether the crystal can be so doped or so heated isn't calculated.", "The remaining notes are on the crystal's structure and ground state.", "With spin–orbit coupling a gap in r²SCAN is usually too narrow, so it needn't be nearer the real one than the gap without."], "caution": "Some of these results are doubtful; see the notes after them.", "values": {"net_doping_per_cm3": [1e+18, 1e+19, 1e+20, 1e+21], "seebeck_coefficient_microvolt_per_K": {"300 K": [-431, -238, -84, -31], "600 K": [-523, -327, -148, -58], "900 K": [-582, -385, -200, -82]}, "seebeck_coefficient_with_scattering_by_density_of_states_microvolt_per_K": {"300 K": [-383, -193, -52, 24], "600 K": [-470, -274, -99, 20], "900 K": [-520, -322, -136, 7]}, "seebeck_coefficient_by_axis_microvolt_per_K": {"best conducting": {"300 K": [-431, -238, -84, -29], "600 K": [-523, -327, -148, -58], "900 K": [-582, -385, -199, -84]}, "second": {"300 K": [-429, -237, -82, -37], "600 K": [-521, -324, -146, -62], "900 K": [-580, -383, -198, -84]}, "third": {"300 K": [-432, -240, -86, -29], "600 K": [-526, -330, -152, -54], "900 K": [-586, -389, -203, -76]}}, "conductivity_over_relaxation_time_1e18_per_ohm_m_s": {"300 K": [0.046, 0.46, 4.3, 29], "600 K": [0.043, 0.43, 4.1, 28], "900 K": [0.04, 0.39, 3.7, 26]}, "conductivity_over_relaxation_time_by_axis_1e18_per_ohm_m_s": {"best conducting": {"300 K": [0.068, 0.67, 6.3, 42], "600 K": [0.063, 0.63, 5.9, 40], "900 K": [0.058, 0.57, 5.5, 38]}, "second": {"300 K": [0.039, 0.39, 3.6, 23], "600 K": [0.036, 0.36, 3.4, 23], "900 K": [0.033, 0.32, 3.1, 21]}, "third": {"300 K": [0.032, 0.32, 3.0, 22], "600 K": [0.03, 0.3, 2.9, 21], "900 K": [0.028, 0.28, 2.7, 19]}}, "fermi_level_above_the_conduction_band_bottom_eV": {"300 K": [-0.06, 0.0, 0.12, 0.44], "600 K": [-0.19, -0.06, 0.09, 0.42], "900 K": [-0.33, -0.15, 0.06, 0.39]}, "conductivity_mass_in_electron_masses": {"300 K": [0.61, 0.61, 0.66, 0.98], "600 K": [0.65, 0.66, 0.69, 1.0], "900 K": [0.71, 0.72, 0.75, 1.1]}, "seebeck_mass_in_electron_masses": {"300 K": [0.61, 0.62, 0.63, 1.0], "600 K": [0.63, 0.63, 0.65, 0.98], "900 K": [0.66, 0.67, 0.69, 0.96]}, "highest_power_factor_over_relaxation_time_1e10_W_per_m_K2_s": {"300 K": 3.3, "600 K": 9.4, "900 K": 18}, "doping_at_that_power_factor_per_cm3": {"300 K": 4e+19, "600 K": 1e+21, "900 K": 9e+20}, "seebeck_coefficient_at_that_power_factor_microvolt_per_K": {"300 K": -134, "600 K": -58, "900 K": -87}, "with_a_coefficient_of_at_least_100_microvolt_per_K": {"highest_power_factor_over_relaxation_time_1e10_W_per_m_K2_s": {"600 K": 9.0, "900 K": 17}, "doping_at_that_power_factor_per_cm3": {"600 K": 1e+20, "900 K": 6e+20}, "seebeck_coefficient_at_that_power_factor_microvolt_per_K": {"600 K": -138, "900 K": -101}}, "gap_of_these_bands_eV": 3.62}, "structure": {"cell": {"a": 9.889, "b": 5.834, "c": 10.063, "beta": 108.47}, "sites": [["Bi", "8f", 0.1354, 0.1826, 0.6337], ["Sc", "4c", 0.25, 0.25, 0], ["Sc", "4e", 0, 0.2479, 0.25], ["O", "8f", 0.0809, 0.182, 0.082], ["O", "8f", 0.1474, 0.0317, 0.8344], ["O", "8f", 0.1602, 0.4642, 0.3673]], "relaxed_in": "r²SCAN", "starting_structure": "a calculated one from the Materials Project"}, "ground_state": {"method": "r²SCAN", "program": "dft", "energy_above_hull_meV_per_atom": 25, "magnetic_order": "none"}, "notes_on_the_results": {"notes": ["The bands are r²SCAN's, corrected by a fit to HSE06's own levels at 36 k-points. Near the edges the fit misses a point that is left out of it by about 6 meV, on average.", "The bands have a gap of 3.62 eV, against a gap of 2.95 eV in r²SCAN with spin–orbit coupling.", "Within 0.3 eV of their bottom, the conduction bands have minima at the zone-boundary point k = (1, 0, 0) (one valley). Here k is in the reciprocal axes of the conventional cell. Valleys with a barrier of under 15 meV between them count as one. Where two bands cross, the interpolation can make the crossing look like a valley.", "The sums count the calculated bands' states within 1.2 eV of the band edges, with BoltzTraP2's limit on the Fermi function's argument (fd._FD_XMAX) set to 60. For the second set, our script finds the mean squared velocity at each energy in bins of 0.005 meV, on up to eight randomly shifted k-meshes.", "BoltzTraP2 interpolated the bands from 536 k-points that symmetry leaves distinct, and misses further points near the edges by about 1 meV. The crystal's lattice planes lie up to 9.5 Å apart, so each k-point near a band edge was put on a line of 12 across the zone, at right angles to those planes. As a check, the sums were repeated with lines of half as many, and with a Fourier series that is smoother from one line to the next, each time with other random shifts. That changes the given tables of Seebeck coefficients and conductivities by 2% or less, with a coefficient's size taken as at least 86 μV/K and at most 500.", "The highest power factor is sought among the dopings of 10¹⁷ to 10²¹ per cm³ that give the coefficient the carriers' own sign, and leave the Fermi level within 0.5 eV of the gap. At 600 K it is still rising at one of those limits. At 600 and 900 K its coefficient is under 100 μV/K in size, so the carriers' own conduction of heat would leave a poor thermoelectric.", "The remaining notes are on the crystal's structure and ground state.", "The crystal's relaxation began in space group Cc with 20 atoms in the primitive cell, and ended within 0.03 Å of the higher symmetry of space group C2/c.", "Without spin–orbit coupling, a wide gap in r²SCAN of an oxide of Bi is typically within about 10% of the measured edge of absorption."]}, "run_times": {"this_property": ["r²SCAN+SOC single point with band energies, 11 runs (20 atoms, 32 k-points): from 26 s (bands at 6 k-points) to 2.5 min (bands at 77 k-points) on 16 vCPUs, summing to 16 min.", "Gaussian-process model of a hybrid's correction to the bands, 3 runs: 1 to 2 s each on 4 vCPUs (AMD EPYC), summing to 4 s.", "HSE06+SOC single point with band energies, 3 runs (20 atoms, 15 k-points, light settings): from 2.0 min (bands at 9 k-points) to 2.9 min (bands at 12 k-points) on 32 vCPUs (AMD EPYC), summing to 7.0 min.", "BoltzTraP2, band interpolation and Boltzmann transport, 3 runs (20 atoms, 13 bands): from 13 s to 17 s (both of those: 536 irreducible k-points) on 4 vCPUs (AMD EPYC), summing to 45 s.", "BoltzTraP2, band interpolation and search for valleys (20 atoms, 13 bands, 157 irreducible k-points): 3 s on 4 vCPUs (AMD EPYC).", "Together these used 7.9 vCPU-hours."]}}